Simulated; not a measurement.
{"formula": "Mg3In2Sn", "space_group": "P4/mmm", "property": "Mössbauer parameters", "of": {"nucleus": "119Sn"}, "method": {"name": "r²SCAN", "program": "dft", "known_error": "In our tests its isomer shifts missed 27 measured ones by 0.12 mm/s on average, and its splittings were typically a quarter off, and too large for tin(II)."}, "notes": ["The parameters are for atoms at rest. Velocities are for the γ ray of 23.87 keV. The splitting has the sign of eQVzz, for the excited level's tabulated quadrupole moment Q of −132 mb (Stone, IAEA, INDC(NDS)-0833, 2021).", "The isomer shift is against CaSnO₃ or SnO₂, from the density at the nucleus by a straight line that is fitted to the measured shifts of 27 sites. How well it ranks similar crystals hasn't been tested.", "Spin–orbit coupling is left out, which can move the gradients at and beside In and Sn. In our tests it moved some heavy elements' by next to nothing, and Bi's in Bi₂Se₃ by over half."], "values": {"sites": {"Sn": {"isomer_shift_mm_per_s": 2.44, "quadrupole_splitting_mm_per_s": 0.78, "Vzz_1e21_V_per_m2": -9.45, "asymmetry": 0, "Vzz_axis": "along c"}}}, "structure": {"cell": {"a": 3.244, "c": 13.071}, "sites": [["Mg", "1a", 0, 0, 0], ["Mg", "2g", 0, 0, 0.3308], ["In", "2h", 0.5, 0.5, 0.1658], ["Sn", "1d", 0.5, 0.5, 0.5]], "relaxed_in": "r²SCAN", "starting_structure": "a calculated one from the Alexandria database"}, "ground_state": {"method": "r²SCAN", "program": "dft", "energy_above_hull_meV_per_atom": 68, "magnetic_order": "none"}, "notes_on_the_results": {"notes": ["At Sn, a coarser mesh of k-points changes the quadrupole splitting by 0.08 mm/s.", "By Löwdin's projections, Sn's valence shell holds 1.73 s and 3.29 p electrons, of which the p orbital along the axis of Vzz holds 1.34 electrons, and the two across it 0.98 each on average. These counts move charge from anions to cations, so they compare only between sites with like neighbours, and to about 0.03 electron. In our tests such counts followed large changes of a gradient, but not always those of about 10%. In a few test crystals an s electron was worth about +3.6 mm/s of shift, and a p electron −0.4."]}, "run_times": {"this_property": ["r²SCAN single point with electric field gradients (6 atoms, 2,888 k-points): 8 s on 16 vCPUs (AMD EPYC).", "r²SCAN single point with electric field gradients (6 atoms, 1,350 k-points): 21 s on 4 vCPUs (AMD EPYC).", "r²SCAN single point (6 atoms, 676 k-points): 13 s on 4 vCPUs (AMD EPYC).", "Together these used 4.4 vCPU-minutes."]}}